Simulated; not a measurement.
{"formula": "Y3GaO6", "space_group": "Cmc2_1", "property": "quasiparticle band gap", "method": {"name": "G₀W₀ from r²SCAN, without phonons or spin–orbit coupling, but for the values that name the coupling", "program": "dft", "known_error": "In our tests on 25 oxides such as SnO₂, CaO and LaAlO₃, G₀W₀ from r²SCAN missed 12 measured band gaps by 0.4 eV on average, either way, and lay 0.3 above 13 edges of absorption."}, "notes": ["For the gap with spin–orbit coupling, each band edge is moved as the coupling moves it in r²SCAN.", "Excitons absorb light below this gap: by some tens of meV in a covalent semiconductor, by up to several tenths of an eV in an oxide, and by 1 to 4 eV where molecular ions or separate groups, such as NO₂⁻ or VO₄³⁻, hold them.", "The DFT code gives the quasiparticle levels, and our own scripts extrapolate them in plane waves and k-points and interpolate them onto a denser mesh of k-points.", "Coordinates of k are in the reciprocal axes of the conventional cell."], "values": {"band_gap_eV": 6.03, "gap_type": "indirect", "valence_top_at": "zone-boundary point k = (0, 1, 0)", "conduction_bottom_at": "Γ", "least_direct_gap_eV": 6.19, "least_direct_gap_at": "Γ", "numerical_error_eV": 0.08, "quasiparticle_weight_at_valence_top": 0.78, "quasiparticle_weight_at_conduction_bottom": 0.84, "gap_between_the_same_states_in_r²SCAN_eV": 4.43, "gap_between_the_same_states_with_bare_exchange_eV": 13.7, "band_gap_with_spin_orbit_eV": 6.03, "least_direct_gap_with_spin_orbit_eV": 6.19}, "measured": ["Measured: band gap 5.49 eV (powder, UV-visible absorption)."], "structure": {"cell": {"a": 8.845, "b": 11.095, "c": 5.403}, "sites": [["Y", "4a", 0, 0.1023, 0], ["Y", "8b", 0.1933, 0.3946, 0.0467], ["Ga", "4a", 0, 0.3068, 0.5786], ["O", "4a", 0, 0.2849, 0.2421], ["O", "4a", 0, 0.4601, 0.7219], ["O", "8b", 0.1575, 0.2361, 0.7565], ["O", "8b", 0.1604, 0.0167, 0.2742]], "relaxed_in": "r²SCAN", "starting_structure": "a calculated one from the Materials Project"}, "ground_state": {"method": "r²SCAN", "program": "dft", "energy_above_hull_meV_per_atom": 1, "band_gap_eV": 4.43, "magnetic_order": "none"}, "notes_on_the_results": {"notes": ["On 27 k-points, with the screening and the empty bands cut off at 100 eV, G₀W₀'s gap is an unconverged 5.59 eV. Extrapolating the mesh, from 12 and 27 points, changes that by 0.00 eV. Extrapolating the basis, by runs with harder PAW files and cutoffs of up to 260 eV on a coarser mesh, and by a remainder that is fitted to higher cutoffs in small cells, changes it by +0.45 eV. An edge lies between the mesh's points, where the correction is interpolated. The numerical error is about ±0.08 eV, mostly from the basis.", "Spin–orbit coupling changes r²SCAN's gap by under 0.02 eV."]}, "run_times": {"this_property": ["G₀W₀@r²SCAN quasiparticle energies with their ground state, 3 runs (20 atoms): from 55 s (2 k-points, 684 bands, 100 eV screening cutoff) to 9.0 min (2 k-points, 738 bands, 105 eV screening cutoff) on 4 vCPUs, summing to 18 min.", "G₀W₀@r²SCAN quasiparticle energies with their ground state, 3 runs (20 atoms): from 90 s (2 k-points, 1,366 bands, 165 eV screening cutoff) to 7.2 min (3×3×3 k-mesh, 684 bands, 100 eV screening cutoff) on 16 vCPUs (AMD EPYC), summing to 15 min.", "r²SCAN single point with band energies, 2 runs (20 atoms, 48 k-points): 27 s (bands at 1 k-point) and 34 s (bands at 9 k-points) on 4 vCPUs (Intel Xeon).", "r²SCAN+SOC single point with band energies (20 atoms, 48 k-points, with a search for the band edges): 2.5 min on 16 vCPUs (AMD EPYC).", "Together these used 5.8 vCPU-hours."]}}